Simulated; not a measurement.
{"formula": "Zr5CoSn3", "space_group": "P6_3/mcm", "property": "Bader charges", "method": {"name": "r²SCAN, with Bader's analysis of the density", "program": "our DFT code", "known_error": "In our tests on over 100 crystals, our DFT code's and VASP's mean charges of an element differed by 0.01 e in the median, and by about 0.3 e at most, in perchlorates, where our DFT code's match a calculation with all the electrons."}, "notes": ["Sites are numbered by element in the order of the structure's list, and are given only where an element's atoms differ by 0.05 e or more.", "A Bader charge is not an oxidation state: in a salt it's usually smaller, and in an alloy it also counts how the atoms share the space.", "Our own script averages the atoms' charges, and gives any maximum of the density on a bond between two like atoms of a non-metal or metalloid to those atoms.", "Electrons between the atoms, as in an electride, count as an atom's unless the density has a maximum there.", "The values leave out spin–orbit coupling.", "The remaining notes are on the crystal's structure and ground state.", "r²SCAN puts the magnetic metals Cr, Fe and Co too low in energy beside many of their compounds, so one that has been made can seem unstable, most of all where that element is among its competing phases.", "r²SCAN can give a metal moments that are too large, or that the real one lacks, and can choose the wrong order."], "values": {"mean_charges_e": {"Zr": 1.19, "Co": -1.34, "Sn": -1.53}, "charges_of_unlike_sites_e": {"Zr1": 1.0, "Zr2": 1.32}, "mean_basin_volumes_Å3": {"Zr": 16.6, "Co": 19.0, "Sn": 29.3}}, "structure": {"cell": {"a": 8.66, "c": 5.847}, "sites": [["Zr", "4d", "1/3", "2/3", 0], ["Zr", "6g", 0.2526, 0, 0.25], ["Co", "2b", 0, 0, 0], ["Sn", "6g", 0.6075, 0, 0.25]], "relaxed_in": "r²SCAN", "starting_structure": "a guess, made by putting other elements into a known structure and scaling its cell"}, "ground_state": {"method": "r²SCAN", "program": "our DFT code", "energy_above_hull_meV_per_atom": 1, "magnetic_order": "ferromagnetic"}, "run_times": {"this_property": ["Our DFT code, r²SCAN single point with Bader charges (18 atoms, 432 k-points, spin-polarised): 83 s on 16 vCPUs (Intel Xeon)."]}}